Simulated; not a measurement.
{"film": "amorphous Ga₂O₃", "defect": "one added H", "series": "Added H atoms in amorphous Ga₂O₃, from site to site", "method": "Plane-wave PAW DFT in our DFT code, at the one k-point (¼, ¼, ¼) and at the film's own fixed lattice. r²SCAN found the structures, with the middle of a smooth cutoff at 330 eV in the searches and then at 540 eV. HSE06, DD-PBE0 and HISS are single points at those structures, at 510 eV. DD-PBE0 has 1/ε∞ = 0.307 of exact exchange, by the film's calculated ε∞, and HISS is a double range-separated hybrid. An even number of electrons was relaxed without spin, and then tested for a lower magnetic state in r²SCAN, but in the hybrids only at saddles with a narrow gap. \"HSE06, relaxed\" is no single point, but has each structure converged again in HSE06. At each charge DFT relaxed starting structures about the site, and for a full shell that stayed there a learned potential proposed more. The lowest form at the site was taken, which needn't be the lowest in the cell. Where hops were searched, it then settled, step by step, into any lower minimum that it reaches with its electrons kept, either over less than 0.2 eV or, if that minimum is no hop away, by a way no higher than its lowest hop. Values are for the settled form unless they say otherwise. H was searched throughout one sphere, of radius 3.5 Å about an O, so its forms lie at different places. At +1 it's a hydroxyl. At −1 it was searched as H⁻ on metal, and separately as a hydroxyl beside two electrons that metals trap within 4.2 Å of the H, and a level takes the lower of those in each method unless it says otherwise. That second search mostly began by drawing two metals together as the O between them made way. It had no learned potential, hops or settling, so how fast its form arises is unknown, and charge 0 wasn't started from it. A hop moves an O or H by over 1.5 Å to another site, or changes what an H is bonded to. It keeps any trapped electrons at every minimum and saddle on its way, and in r²SCAN has a barrier back of at least 0.15 eV. Its barrier is r²SCAN's highest saddle over the start, with no zero-point energy or correction for images. Where it has several, those within 0.1 eV of that one were tested too, and some lower ones, as where its prefactor is large. Its rate adds the waiting time over any of them that lengthens the wait by a quarter or more in some method. An untested one may still be the slowest. A rate is along that one way, and counts no time in any minimum but the start. A hop's end may fall further. A single hop may be undone, so these aren't the activation energies of diffusion. Climbing-image nudged elastic bands (NEBs) ran towards the likeliest neighbouring minima. A saddle was sought at each hump, and any that converged was relaxed down both sides, until saddles, or NEBs with no hump, joined the two ends, or a few rounds had run. The lowest hops found are given, with each sort of end in turn. Rates are from harmonic transition-state theory with quantum modes and no thermal expansion, times Skodje and Truhlar's tunnelling factor for a parabolic barrier. A prefactor is one saddle's rate divided by exp(−barrier/kT), so it includes the zero-point energy, which the barrier leaves out. Every method's rate has r²SCAN's prefactor, in which any other mode within 15 cm⁻¹ of zero counts as 15. The modes are the whole cell's, at the lower cutoff. Structures and charges are r²SCAN's. In, Ga and Zn count as bonded to O within 2.65, 2.35 and 2.5 Å, and to H within 2.45, 2.2 and 2.25. A bond to O is broken or made if it passes that by 0.15 Å on both sides. Coordinates are in Å from the O, the vacant site, the H or the middle of two H.", "film's_making": "The film is modelled by 8 cubic, periodic and stoichiometric cells of 180 atoms, with no surface and no hydrogen of their own. A learned potential cooled each from a melt, at 10 K/ps from 1,900 to 700 K, at no pressure. r²SCAN relaxed the cells to zero pressure, though a cube keeps a shear stress of about 1 GPa, and aged them: it put a vacancy (neutral, and +2) or a proton at each O, or a hydride beside each metal atom, relaxed, undid that and relaxed again, and kept any form that was over 0.04 eV lower with no O–O or metal–metal bond. A wider search can still find lower ones. A sputtered or ALD film isn't made so, and its structure may differ.", "known_errors": "At 34 sites r²SCAN's search was repeated with twice the effort and another seed. Of their 50 lowest barriers, 37 stayed within 0.05 eV. The rest moved by a median of 24%, and three several-fold, mostly as the defect began in another form. At the full cutoff and with opposite finite differences, 12 hops' r²SCAN prefactors moved by 0.08 of a decade (root mean square; 20%), but the harmonic approximation itself wasn't tested. Converged again in cells eight times as large, in r²SCAN at the lower cutoff, 61 barriers moved by 0.10 eV (root mean square; 12% of their mean), and most where the defect rearranges the film widely. Nine more had saddles whose filled level lay over r²SCAN's conduction edge or within 0.3 eV of it, and at least four of those ionised. Even with their electrons kept at the defect, the nine fell by 25% on average (17% in HSE06 at those structures), and two by over 75%. At the same structures, 31 r²SCAN barriers differed in VASP by 0.05 eV (root mean square; 6%). Against the RPA at the same structures, 36 barriers of defects with H were on average 12% lower in r²SCAN, and 7 to 8% in HSE06 and DD-PBE0, while HISS's scattered by 12%. For 24 of bare vacancies, the root mean square difference was 5% in HSE06 and DD-PBE0, 10% in r²SCAN and 14% in HISS. ", "lab_check": "We found no measurement of single hops in a film, or of H⁻'s, so only H⁺'s long-range diffusion was tested. For H⁺ in crystalline In₂O₃, HSE06's diffusivity at 450 °C was 6 times the measured one, within our bar of 30 times, but its activation energy was 44% (0.21 eV) too high, which misses our bar of 25%. In amorphous InGaZnO₄, HSE06's diffusivity (a geometric mean of eight cells) was off from four measured ones by a factor of 12 (from the logarithms' root mean square), within the bar of 30, being about 12 times too low at 100 °C and 19 times too high at 400. Its activation energy was 54% (0.44 eV) over the slope through those four, which misses the bar of 25%, and the other methods' were 46 to 68% over. The search was widened after the first comparison, in which HSE06 had a factor of 14 and 61%. The four are from one study, by way of a later paper's figure, of films rich in H whose ratio we took to be 1:1:1, and don't lie on one line: deuterium's slope up to 200 °C is 0.89 eV, and H's from 300 °C is 1.29. In crystalline ZnO, where we set no bar as measured slopes disagree, HSE06's diffusivity at 300 °C was about 85 times two measured ones, which traps may lower. Models of films' anneals and transistors' drift that were built on like calculations have missed their tests against measurements.", "cell": {"atoms": "Ga72 O108", "side_Å": 12.91, "film's_density_g/cm³": 5.26}, "site": "cell 6, site 126, an O that was chosen at random, apart from its cell's others", "charges": [{"charge": "+1", "start": {"hydrogen_is": "a hydroxyl", "hydrogen": [{"nearest_O_Å": 0.976, "next_O_Å": 2.17, "between_those_O_Å": 3.14, "nearest_O's_metals": "Ga at 1.88 Å (4 O), Ga at 1.94 Å (5 O)", "Bader_charge_e": 0.63}]}, "search": "18 relaxations at neighbouring places, 29 NEBs and 31 saddles", "hops": [{"hop": "the proton moves to another O", "saddles_on_the_way": 2, "at_the_highest": "H turns on its O", "H_moves_Å": [4.12], "film's_change": {"furthest_move": "O by 0.56 Å", "move_over_0.5_Å": "3 O and 1 Ga", "bonds_broken": "2 Ga–O", "bonds_made": "2 Ga–O"}, "saddle": {"its_unstable_mode_moves_most": "H", "hydrogen": [{"nearest_O_Å": 0.963, "next_O_Å": 2.11, "between_those_O_Å": 2.66, "nearest_O's_metals": "Ga at 1.82 Å (4 O), Ga at 1.89 Å (4 O)", "Bader_charge_e": 0.62}], "atoms_within_3.5_Å_of_the_moving_H_xyz": "H 0.00 0.00 0.00; O -0.64 0.47 0.54; O -0.59 -0.28 -2.01; O 2.28 0.25 0.50; Ga -1.42 -0.26 2.02; Ga -0.01 -1.90 -1.64; Ga -1.82 1.72 -0.25; O 1.82 -1.90 -1.34; O -0.67 -1.96 2.19; Ga 2.52 1.53 -0.73; Ga -0.04 1.20 -2.83; O -1.06 2.40 -1.80; O -1.21 -2.89 -0.66; Ga 2.83 -1.58 0.28; O 1.74 1.60 -2.41; O 1.33 1.61 2.71; O -1.91 2.63 1.28", "imaginary_wavenumber_cm⁻¹": 438}, "end": {"hydrogen_is": "a hydroxyl", "hydrogen": [{"nearest_O_Å": 1.013, "next_O_Å": 1.66, "between_those_O_Å": 2.65, "nearest_O's_metals": "Ga at 1.86 Å (4 O), Ga at 2.04 Å (5 O), Ga at 2.34 Å (5 O)", "Bader_charge_e": 0.64}]}, "end_over_the_start_eV": {"r²SCAN": 0.19, "HSE06": 0.13, "DD-PBE0": 0.09, "HISS": 0.0, "HSE06, relaxed": 0.16}, "barrier_eV": {"r²SCAN": 0.79, "HSE06": 0.7, "DD-PBE0": 0.64, "HISS": 0.51, "HSE06, relaxed": 0.74}, "barrier's_range_across_methods": {"eV": 0.28, "percent_of_their_mean": 41}, "zero-point_change_eV": 0.04, "other_saddles_that_slow_it": [{"over_r²SCAN's_highest_eV": {"r²SCAN": -0.15, "HSE06": -0.12, "DD-PBE0": -0.08, "HISS": 0.01}, "imaginary_wavenumber_cm⁻¹": 84, "zero-point_change_eV": 0.02, "prefactor_THz": {"100 °C": 4.0, "250 °C": 4.4, "400 °C": 4.4}}], "rates": {"100 °C": {"prefactor_THz": 4.4, "log10_of_the_rate_per_second": {"r²SCAN": 1.9, "HSE06": 3.1, "DD-PBE0": 3.9, "HISS": 5.3, "HSE06, relaxed": 2.6}, "range_in_decades": 3.4, "H's_rate_over_D's": 1.5}, "250 °C": {"prefactor_THz": 6.2, "log10_of_the_rate_per_second": {"r²SCAN": 5.1, "HSE06": 6.0, "DD-PBE0": 6.5, "HISS": 7.4, "HSE06, relaxed": 5.6}, "range_in_decades": 2.3, "H's_rate_over_D's": 1.4}, "400 °C": {"prefactor_THz": 7.3, "log10_of_the_rate_per_second": {"r²SCAN": 6.9, "HSE06": 7.5, "DD-PBE0": 7.9, "HISS": 8.6, "HSE06, relaxed": 7.2}, "range_in_decades": 1.7, "H's_rate_over_D's": 1.3}}, "notes": ["Its rates, and H's over D's (in r²SCAN), count the other saddle given too, while the barrier and the prefactor beside them are those of r²SCAN's highest alone. A height over it is from single points at both saddles, as the search left them, with spin tested only at a narrow gap. Relaxed HSE06 takes HSE06's."]}, {"hop": "the proton moves to another O", "saddles_on_the_way": 2, "at_the_highest": "H turns on its O", "H_moves_Å": [3.8], "film's_change": {"furthest_move": "O by 0.71 Å", "move_over_0.5_Å": "4 O and 1 Ga", "bonds_broken": "4 Ga–O", "bonds_made": "1 Ga–O"}, "saddle": {"its_unstable_mode_moves_most": "H", "hydrogen": [{"nearest_O_Å": 0.963, "next_O_Å": 1.96, "between_those_O_Å": 2.74, "nearest_O's_metals": "Ga at 1.86 Å (4 O), Ga at 1.90 Å (5 O)", "Bader_charge_e": 0.58}], "atoms_within_3.5_Å_of_the_moving_H_xyz": "H 0.00 0.00 0.00; O -0.34 -0.76 -0.49; O -0.39 1.92 0.09; Ga 0.01 1.23 1.71; Ga -0.47 0.09 -2.14; O -1.04 -0.30 1.95; Ga -1.65 -1.64 0.56; O 1.82 0.73 1.49; O 2.15 -0.47 -1.43; Ga 2.64 -0.53 0.33; O 0.51 1.62 -2.45; O 1.99 -2.13 0.99; O -2.30 0.15 -2.35; Ga 2.31 1.22 -2.15; O 0.25 -1.20 -3.17; O -0.73 -3.16 1.12; Ga 0.89 -3.38 0.21", "imaginary_wavenumber_cm⁻¹": 284}, "end": {"hydrogen_is": "a hydroxyl", "hydrogen": [{"nearest_O_Å": 0.966, "next_O_Å": 2.05, "between_those_O_Å": 2.75, "nearest_O's_metals": "Ga at 1.90 Å (5 O), Ga at 1.91 Å (5 O)", "Bader_charge_e": 0.58}]}, "end_over_the_start_eV": {"r²SCAN": 0.64, "HSE06": 0.6, "DD-PBE0": 0.55, "HISS": 0.41, "HSE06, relaxed": 0.64}, "barrier_eV": {"r²SCAN": 0.85, "HSE06": 0.75, "DD-PBE0": 0.67, "HISS": 0.48, "HSE06, relaxed": 0.8}, "barrier's_range_across_methods": {"eV": 0.37, "percent_of_their_mean": 53}, "zero-point_change_eV": 0.08, "rates": {"100 °C": {"prefactor_THz": 0.24, "log10_of_the_rate_per_second": {"r²SCAN": -0.2, "HSE06": 1.2, "DD-PBE0": 2.3, "HISS": 4.9, "HSE06, relaxed": 0.6}, "range_in_decades": 5.1, "H's_rate_over_D's": 1.2}, "250 °C": {"prefactor_THz": 0.41, "log10_of_the_rate_per_second": {"r²SCAN": 3.4, "HSE06": 4.3, "DD-PBE0": 5.2, "HISS": 7.0, "HSE06, relaxed": 3.9}, "range_in_decades": 3.6, "H's_rate_over_D's": 1.2}, "400 °C": {"prefactor_THz": 0.53, "log10_of_the_rate_per_second": {"r²SCAN": 5.3, "HSE06": 6.1, "DD-PBE0": 6.7, "HISS": 8.1, "HSE06, relaxed": 5.8}, "range_in_decades": 2.8, "H's_rate_over_D's": 1.2}}}, {"hop": "the proton moves to another O", "saddles_on_the_way": 2, "H_moves_Å": [3.86], "film's_change": {"furthest_move": "O by 0.30 Å", "bonds_broken": "1 Ga–O"}, "saddle": {"its_unstable_mode_moves_most": "H", "hydrogen": [{"nearest_O_Å": 1.183, "next_O_Å": 1.25, "between_those_O_Å": 2.32, "nearest_O's_metals": "Ga at 1.91 Å (4 O), Ga at 1.95 Å (5 O), Ga at 2.24 Å (5 O)", "Bader_charge_e": 0.62}], "atoms_within_3.5_Å_of_the_moving_H_xyz": "H 0.00 0.00 0.00; O 0.41 -0.91 0.64; O -1.02 0.53 -0.49; Ga -1.82 -0.74 0.59; Ga 1.24 -2.20 -0.48; O 1.75 0.63 -1.78; Ga -1.13 2.24 -1.06; Ga 1.44 -0.64 2.28; O 0.56 2.79 -0.47; O 0.98 1.19 2.45; O -2.08 -1.94 -0.92; Ga 0.75 -0.42 -2.87; Ga 1.25 2.46 1.22; O -2.33 0.60 1.89; O 0.57 -2.14 -2.17; O -1.05 -0.08 -3.21", "imaginary_wavenumber_cm⁻¹": 858}, "end": {"hydrogen_is": "a hydroxyl", "hydrogen": [{"nearest_O_Å": 0.982, "next_O_Å": 2.2, "between_those_O_Å": 3.0, "nearest_O's_metals": "Ga at 1.99 Å (4 O), Ga at 2.12 Å (5 O), Ga at 2.20 Å (5 O)", "Bader_charge_e": 0.61}]}, "end_over_the_start_eV": {"r²SCAN": 0.72, "HSE06": 0.74, "DD-PBE0": 0.73, "HISS": 0.73, "HSE06, relaxed": 0.77}, "barrier_eV": {"r²SCAN": 0.89, "HSE06": 0.86, "DD-PBE0": 0.85, "HISS": 0.86, "HSE06, relaxed": 0.9}, "barrier's_range_across_methods": {"eV": 0.06, "percent_of_their_mean": 7}, "zero-point_change_eV": -0.07, "rates": {"100 °C": {"prefactor_THz": 18.0, "log10_of_the_rate_per_second": {"r²SCAN": 1.2, "HSE06": 1.6, "DD-PBE0": 1.8, "HISS": 1.7, "HSE06, relaxed": 1.1}, "range_in_decades": 0.8, "H's_rate_over_D's": 3.4}, "250 °C": {"prefactor_THz": 7.8, "log10_of_the_rate_per_second": {"r²SCAN": 4.3, "HSE06": 4.6, "DD-PBE0": 4.8, "HISS": 4.7, "HSE06, relaxed": 4.2}, "range_in_decades": 0.5, "H's_rate_over_D's": 2.5}, "400 °C": {"prefactor_THz": 5.0, "log10_of_the_rate_per_second": {"r²SCAN": 6.0, "HSE06": 6.2, "DD-PBE0": 6.4, "HISS": 6.3, "HSE06, relaxed": 5.9}, "range_in_decades": 0.4, "H's_rate_over_D's": 2.2}}}]}, {"charge": "−1", "start": {"hydrogen_is": "H on metal", "hydrogen": [{"nearest_O_Å": 2.228, "its_metals": "Ga at 1.53 Å (3 O)", "Bader_charge_e": -0.41}]}, "search": "22 relaxations at neighbouring places, 17 NEBs and 24 saddles", "ionising": "It can give electrons to the conduction band, as it becomes a hydroxyl. In r²SCAN the lowest such way found has its top 1.56 eV over the start. That is only an upper bound, and has no rate, since the band lies well over its true edge at this k-point.", "hops": [{"hop": "H moves among the metals", "saddles_on_the_way": 2, "at_the_highest": "a rearrangement on the way", "H_moves_Å": [1.71], "film's_change": {"furthest_move": "Ga by 1.14 Å", "move_over_0.5_Å": "2 Ga and 4 O", "bonds_broken": "2 Ga–O", "bonds_made": "4 Ga–O"}, "saddle": {"its_unstable_mode_moves_most": "H", "hydrogen": [{"nearest_O_Å": 2.361, "its_metals": "Ga at 1.61 Å (3 O), Ga at 2.16 Å (5 O)", "Bader_charge_e": -0.47}], "atoms_within_3.5_Å_of_the_moving_H_xyz": "H 0.00 0.00 0.00; Ga -1.45 -0.33 0.61; Ga -0.76 1.26 -1.58; O 1.21 1.25 -1.60; O -2.24 0.16 -1.01; O 2.44 -0.56 0.29; O -1.33 0.99 1.93; Ga 2.25 1.37 -0.01; O -1.40 -2.10 1.08; O -1.32 2.74 -0.27; O 1.49 -1.72 -2.04; O 2.14 1.35 1.89; O -0.83 -0.32 -3.05; Ga 2.42 -2.17 -0.51; Ga 2.00 -0.06 -2.66", "imaginary_wavenumber_cm⁻¹": 96}, "end": {"hydrogen_is": "H on metal", "hydrogen": [{"nearest_O_Å": 2.131, "its_metals": "Ga at 1.60 Å (4 O), Ga at 1.90 Å (4 O)", "Bader_charge_e": -0.48}]}, "end_over_the_start_eV": {"r²SCAN": 0.1, "HSE06": 0.17, "DD-PBE0": 0.23, "HISS": 0.36, "HSE06, relaxed": 0.19}, "barrier_eV": {"r²SCAN": 0.3, "HSE06": 0.34, "DD-PBE0": 0.37, "HISS": 0.44, "HSE06, relaxed": 0.37}, "barrier's_range_across_methods": {"eV": 0.14, "percent_of_their_mean": 39}, "zero-point_change_eV": -0.05, "other_saddles_that_slow_it": [{"over_r²SCAN's_highest_eV": {"r²SCAN": -0.14, "HSE06": -0.09, "DD-PBE0": -0.07, "HISS": -0.02}, "imaginary_wavenumber_cm⁻¹": 50, "zero-point_change_eV": -0.04, "prefactor_THz": {"100 °C": 54.0, "250 °C": 45.0, "400 °C": 41.0}}], "rates": {"100 °C": {"prefactor_THz": 93.0, "log10_of_the_rate_per_second": {"r²SCAN": 9.9, "HSE06": 9.3, "DD-PBE0": 8.9, "HISS": 7.7, "HSE06, relaxed": 9.0}, "range_in_decades": 2.2, "H's_rate_over_D's": 1.1}, "250 °C": {"prefactor_THz": 74.0, "log10_of_the_rate_per_second": {"r²SCAN": 10.9, "HSE06": 10.5, "DD-PBE0": 10.2, "HISS": 9.3, "HSE06, relaxed": 10.2}, "range_in_decades": 1.6, "H's_rate_over_D's": 1.1}, "400 °C": {"prefactor_THz": 65.0, "log10_of_the_rate_per_second": {"r²SCAN": 11.5, "HSE06": 11.1, "DD-PBE0": 10.9, "HISS": 10.2, "HSE06, relaxed": 10.9}, "range_in_decades": 1.3, "H's_rate_over_D's": 1.0}}, "notes": ["Its rates, and H's over D's (in r²SCAN), count the other saddle given too, while the barrier and the prefactor beside them are those of r²SCAN's highest alone. A height over it is from single points at both saddles, as the search left them, with spin tested only at a narrow gap. Relaxed HSE06 takes HSE06's."]}, {"hop": "from H on metal to a hydroxyl", "saddles_on_the_way": 1, "H_moves_Å": [0.58], "film's_change": {"furthest_move": "Ga by 1.00 Å", "move_over_0.5_Å": "2 Ga and 8 O", "bonds_broken": "3 Ga–O", "bonds_made": "7 Ga–O"}, "saddle": {"its_unstable_mode_moves_most": "O", "hydrogen": [{"nearest_O_Å": 1.012, "next_O_Å": 2.56, "between_those_O_Å": 2.84, "nearest_O's_metals": "Ga at 1.88 Å (4 O), Ga at 2.00 Å (5 O), Ga at 2.35 Å (5 O)", "Bader_charge_e": 0.51}], "moving_O's_metals": "Ga at 1.92 Å (5 O), Ga at 1.98 Å (3 O), Ga at 2.01 Å (4 O)", "atoms_within_3.5_Å_of_the_moving_O_xyz": "O 0.00 0.00 0.00; Ga -0.04 -1.38 -1.33; Ga 1.23 -0.38 1.50; Ga 1.57 1.19 -0.35; Ga -2.31 -0.27 0.40; O -1.89 -1.28 -1.12; O 1.53 -0.79 -2.14; O -1.75 -0.48 2.08; O 0.98 2.72 0.75; O -2.60 1.46 -0.27; O 1.22 1.98 -2.00; O 0.95 -2.13 2.03; O 0.89 -2.88 -0.74; O 1.02 0.90 2.92", "imaginary_wavenumber_cm⁻¹": 59}, "end": {"hydrogen_is": "a hydroxyl", "hydrogen": [{"nearest_O_Å": 0.983, "next_O_Å": 2.63, "between_those_O_Å": 2.85, "nearest_O's_metals": "Ga at 1.88 Å (4 O), Ga at 1.99 Å (5 O)", "Bader_charge_e": 0.58}], "trapped_electrons": {"of_the_highest_filled_level": "Ga with 4 O has 25% (and gains 0.81 e), Ga with 4 O has 9% (and gains 0.24 e)", "closest_of_those_metals": "Ga–Ga at 2.60 Å, against 3.24 in the perfect film"}}, "end_over_the_start_eV": {"r²SCAN": 1.25, "HSE06": 1.36, "DD-PBE0": 1.51, "HISS": 1.76, "HSE06, relaxed": 1.36}, "barrier_eV": {"r²SCAN": 1.41, "HSE06": 1.49, "DD-PBE0": 1.6, "HISS": 1.78, "HSE06, relaxed": 1.51}, "barrier's_range_across_methods": {"eV": 0.36, "percent_of_their_mean": 23}, "zero-point_change_eV": 0.01, "rates": {"100 °C": {"prefactor_THz": 11.0, "log10_of_the_rate_per_second": {"HSE06": -7.1, "DD-PBE0": -8.6, "HISS": -11.0, "HSE06, relaxed": -7.4}, "range_in_decades": 3.9, "H's_rate_over_D's": 0.6}, "250 °C": {"prefactor_THz": 15.0, "log10_of_the_rate_per_second": {"HSE06": -1.2, "DD-PBE0": -2.3, "HISS": -4.0, "HSE06, relaxed": -1.4}, "range_in_decades": 2.8, "H's_rate_over_D's": 0.7}, "400 °C": {"prefactor_THz": 18.0, "log10_of_the_rate_per_second": {"HSE06": 2.1, "DD-PBE0": 1.3, "HISS": -0.1, "HSE06, relaxed": 1.9}, "range_in_decades": 2.1, "H's_rate_over_D's": 0.8}}, "notes": ["At the saddle, in r²SCAN, the highest filled level lies over the conduction edge or within 0.3 eV of it, so in a larger cell the band may take its electrons.", "At the end, in r²SCAN, the highest filled level lies over the conduction edge or within 0.3 eV of it, so in a larger cell the band may take its electrons.", "In HISS there is little or no barrier back, so the end wouldn't last."]}]}], "note_on_the_runs": "A run of rough relaxations has up to four, with the time of all and the steps of the longest.", "run_times": ["rough r²SCAN relaxations of a search, in our DFT code, 11 runs (181 atoms): 186 to 602 s each on 8 vCPUs (AMD EPYC).", "rough r²SCAN bands, with their saddles and descents, in our DFT code, 46 runs (181 atoms): 189 to 2,349 s each on 8 vCPUs (AMD EPYC, Intel Xeon).", "r²SCAN saddle search and single point, in our DFT code, 6 runs (181 atoms): 255 to 616 s each on 8 vCPUs (AMD EPYC).", "single points in HSE06, DD-PBE0, HISS, with the search for lower states, in our DFT code, 10 runs (181 atoms): 37 to 127 s each on one H200.", "HSE06 saddle search and single point, in our DFT code, 5 runs (181 atoms): 25 to 44 s each on one H200.", "r²SCAN relaxation and single point, in our DFT code, 5 runs (181 atoms): 219 to 423 s each on 8 vCPUs (AMD EPYC, Intel Xeon).", "HSE06 relaxation and single point, in our DFT code, 5 runs (181 atoms): 20 to 37 s each on one H200.", "the whole cell's rough r²SCAN force constants, by finite differences, in our DFT code, 7 runs (181 atoms): 168 to 214 s each on one H200.", "the whole cell's rough r²SCAN force constants, by finite differences, in our DFT code, 3 runs (181 atoms): 194 to 246 s each on one H100.", "single points in r²SCAN, HSE06, DD-PBE0, HISS, with the search for lower states, in our DFT code, 6 runs (181 atoms): 42 to 54 s each on one H100."]}